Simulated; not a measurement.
{"formula": "SrMg2MnH8", "space_group": "P-3m1", "property": "magnetic ground state among collinear orders", "method": {"name": "r²SCAN", "program": "dft", "known_error": "On insulators without a U in our tests, it told rightly whether a magnet has a net moment or is an antiferromagnet in 124 of 135, missed measured ordered moments by 0.4 μB on average, and gave an order to 9 of 22 that really have none. Its competing phases and elements may have used any of our builds. Put on one zero, their energies agreed within 0.13 meV per atom in nine of ten, but about one magnetic run in fifty ended in another state."}, "notes": ["The moments are spins alone, and a site's is that within a sphere whose radius is about 0.4 of its atom's shortest bond."], "caution": "Some of these results are doubtful; see the notes after them.", "structure": {"cell": {"a": 4.567, "c": 6.495}, "sites": [["Sr", "1a", 0, 0, 0], ["Mg", "2d", "1/3", "2/3", 0.3783], ["Mn", "1b", 0, 0, 0.5], ["H", "2d", "1/3", "2/3", 0.0855], ["H", "6i", 0.1677, 0.8323, 0.6406]], "relaxed_in": "r²SCAN", "starting_structure": "a calculated one, made by putting other elements into a structure from the Materials Project or the Crystallography Open Database and relaxing it with the learned potential PET-OMat"}, "values": {"magnetic_order": "antiferromagnetic", "kind_of_order_is_decided_in_this_method": true, "net_moment_μB_per_formula_unit": 0.0, "site_moments_μB": {"Mn": [0.75, -0.75]}, "list_of_orders": [{"order": "the ground state's order (spins opposed in none of the Mn–Mn pairs at 4.57 Å and all at 6.49 Å)", "energy_meV_per_magnetic_atom": -1.8}, {"order": "spins opposed in 2/3 of the Mn–Mn pairs at 4.57 Å and all at 6.49 Å", "energy_meV_per_magnetic_atom": 0.0}, {"order": "parallel spins", "energy_meV_per_magnetic_atom": 0}, {"order": "spins opposed in 2/3 of the Mn–Mn pairs at 4.57 Å and none at 6.49 Å", "energy_meV_per_magnetic_atom": 2.3}]}, "ground_state": {"method": "r²SCAN", "program": "dft", "energy_above_hull_meV_per_atom": 0}, "notes_on_the_results": {"notes": ["By their coarse meshes of k-points, the list's energies can be several meV off.", "Spins are parallel out to 4.57 Å, and opposed in all of the Mn–Mn pairs at 6.49 Å and in none at 7.91 Å. The spins form alternating (001) layers, 6.5 Å apart.", "This is the lowest state found from nine collinear starts. The list's distances and energies, per Mn, are from rougher runs with fewer k-points, on the structure relaxed from parallel spins. With the full k-points, and relaxed only where that promised a gain, this state lies 1.8 meV per Mn below parallel spins. Relaxing this order promised next to no gain, so its structure is the one to which the parallel start relaxed. The list leaves out the state without moments, which lies at +614.", "Without a U, the gap in r²SCAN of a compound with moments on an open d shell can be several times too narrow."]}}